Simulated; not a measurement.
{"material": "A free film of polar orthorhombic (Pca2₁) HfO2 with (100) faces, 6 layers of cations thick, at its crystal's own lattice, with 1 × (O added as a peroxide) on each face of the cell", "series": ["A free film of polar orthorhombic (Pca2₁) HfO2 with (100) faces, 6 layers of cations thick, at its crystal's own lattice, with both faces ended alike. What changes is the ending.", "A free film of HfO2 with faces that come from the fluorite cube's {100}, 6 layers of cations thick, at its crystal's own lattice, with 1 × (O added as a peroxide) on each face of the cell. What changes is the phase and its face.", "A free film of a compound in the phase polar orthorhombic (Pca2₁) with (100) faces, 6 layers of cations thick, at its crystal's own lattice, with 1 × (O added as a peroxide) on each face of the cell. What changes is the compound.", "A free film of polar orthorhombic (Pca2₁) HfO2 with (100) faces, 6 layers of cations thick, at its crystal's own lattice, with n × (O added as a peroxide) on each face of the cell. What changes is the number n."], "method": "Plane-wave PAW DFT in VASP 6.6.1, with static nuclei and a 600 eV cutoff, on a neutral periodic film of Hf12O26 with 14 Å of vacuum and a dipole correction. It was cut from the crystal's r²SCAN+rVV10 structure (indexed on a cell of 5.225, 5.015 and 5.038 Å at 90.0°, 90.0° and 90.0°), with a face of 5.015 × 5.038 Å at 90.0°. Energies are on a 2×2 k-mesh that is shifted off Γ. Levels are on a 2×2 one with Γ, which can miss a band's edge, and so are HSE06's energies, as differences from r²SCAN+rVV10's. One-shot HSE06 is HSE06's energy and levels on r²SCAN+rVV10's orbitals, without self-consistency. There is no vibrational energy, substrate or electrode. The learned potential PET-MAD, with an electrostatic term of ours, relaxed 369 arrangements of a face on 1 cut of the crystal, with the inside held, and then 48 whole films. It also relaxed 1 start made from the forms that like films take at another thickness or strain, in a smaller cell or in a like compound. With steps from PET-MAD, r²SCAN+rVV10 relaxed 3 structures, and this is the lowest that keeps the phase. The others ended +0.12 and +0.13 eV from it. No larger cell was searched, and no other phase unless this film or a like one fell into it. Every atom was free, with no symmetry. The other functionals' values are single points on that structure and on its crystal's. By our own marks, a film keeps its phase if at most a twentieth of its middle layers' bonds break, as few are new, and as vectors they lie within 0.35 Å of the crystal's on average. A bond that moves by over 1.2 Å counts as broken.", "known_errors": ["We have no measured energy for this sort of ending.", "The crystals' ionisation energies in HSE06, one-shot or self-consistent, against 9 from photoemission on oxides and GaN: 7% off on average (our mark is 10%), and 3 are too large in size; the changes between them are 71% off (mark 50%), and 24 of 27 go the right way. This missed our marks.", "A search with twice the effort, from another seed, found a lower form, by over 0.02 J/m², in 3 of 34 films with an ending or moved ions that keep their phase. The largest gain was 0.09 J/m², or 8% of their mean surface energy.", "The records give the forms so found, but a film with no such start may have missed as much.", "In PBEsol, Quantum ESPRESSO's energies for each area differ from VASP's by 1.1% on average, in 82 of our bare films.", "On average over the 348 of our bare HfO2 films that had both, one-shot HSE06 differs from self-consistent HSE06 by 0.3% in the energy for each area, +0.05 eV (+0.6%) in the ionisation energy and +0.13 eV (+2.5%) in the gap.", "Another code, our DFT code, with its own PAW files, puts the polar, antipolar and tetragonal crystals' r²SCAN+rVV10 energies over the monoclinic's within 2.1 meV per cation of VASP's, and within 3.5%."], "doubts": ["Some of these results are doubtful; see the notes after them."], "thickness_at_the_crystal's_density_nm": 1.57, "r²SCAN+rVV10_phase": "Of the 42 bonds that its middle has as cut, it has broken 0, and it has made 0 new. As vectors they lie 0.09 Å from the crystal's. The coordination there is 6.6. So it keeps its phase.", "energies": {"about": "The film's energy over that of its crystal and the gases, for the area of its two faces, so it's their mean. The cell takes up 1 O2, as free molecules at 0 K.", "surface_energy_J_per_m2": {"r²SCAN+rVV10": 1.957, "r²SCAN": 1.757, "PBEsol": 1.592, "LDA": 1.668, "one-shot HSE06": 1.709, "HSE06": 1.7, "spread_as_percent_of_the_main_value": 19}, "the_compound's_usual_phase": "monoclinic (P2₁/c)", "the_film's_energy_over_that_phase's_crystal_and_the_gases_meV_per_cation": {"r²SCAN+rVV10": 559.2, "r²SCAN": 523.4, "PBEsol": 478.3, "LDA": 487.1, "one-shot HSE06": 521.0, "HSE06": 519.3}, "its_own_crystal's_part_of_that_meV_per_cation": {"r²SCAN+rVV10": 44.8, "r²SCAN": 61.7, "PBEsol": 60.0, "LDA": 48.6, "one-shot HSE06": 71.9, "HSE06": 72.4}, "coverage": "3.96 × (O added as a peroxide) per nm²", "energy_of_the_change_from_the_bare_film_eV": {"for": "each (O added as a peroxide)", "r²SCAN+rVV10": -0.046, "r²SCAN": 0.087, "PBEsol": -0.065, "LDA": -0.384, "one-shot HSE06": 0.281, "HSE06": 0.277, "methods_agree_on_the_sign": "no"}}, "r²SCAN+rVV10_stress": {"about": "The film's stress beyond its crystal's, as the mean of its two faces. It's positive where a face would shrink, and x is along the cell's first axis.", "surface_stress_N_per_m": {"xx": 1.2, "yy": 1.13, "xy": -5.46}}, "r²SCAN+rVV10_polarisation": {"cations'_mean_shift_against_the_anions_along_x_y_and_the_normal_A": {"in_the_crystal": [0.0, -0.287, 0.0], "in_the_film's_middle": [0.007, -0.255, 0.0]}, "about_that_shift": "The film's is the crystal's, plus the mean change in each middle cation's offset from the centre of the 8 anions that are its nearest in the unstrained crystal.", "that_shift_in_the_middle_along_the_crystal's_as_percent_of_it": 89}, "levels_eV": {"the_top's_vacuum_over_the_bottom's": {"r²SCAN+rVV10": 0.0, "r²SCAN": 0.0, "PBEsol": 0.0, "LDA": 0.0, "HSE06": 0.0}, "about_the_edges": "Against the vacuum beside each face. The film's own edges are its last filled and first empty levels, wherever in the film they lie. The crystal's edges are those of the bulk, placed by the mean potential at the middle layers' cations, so they leave out surface states and confinement.", "the_film's_own_edges": {"r²SCAN+rVV10": {"top": {"ionisation_energy": 7.43, "electron_affinity": 2.88}, "bottom": {"ionisation_energy": 7.43, "electron_affinity": 2.87}, "gap": 4.56}, "one-shot HSE06": {"top": {"ionisation_energy": 8.33, "electron_affinity": 2.34}, "bottom": {"ionisation_energy": 8.33, "electron_affinity": 2.34}, "gap": 5.99}, "HSE06": {"top": {"ionisation_energy": 8.32, "electron_affinity": 2.45}, "bottom": {"ionisation_energy": 8.32, "electron_affinity": 2.44}, "gap": 5.87}}, "the_crystal's_edges": {"r²SCAN+rVV10": {"top": {"ionisation_energy": 7.82, "electron_affinity": 2.83}, "bottom": {"ionisation_energy": 7.81, "electron_affinity": 2.82}, "gap": 4.99}, "one-shot HSE06": {"top": {"ionisation_energy": 8.57, "electron_affinity": 2.33}, "bottom": {"ionisation_energy": 8.57, "electron_affinity": 2.33}, "gap": 6.24}, "HSE06": {"top": {"ionisation_energy": 8.59, "electron_affinity": 2.44}, "bottom": {"ionisation_energy": 8.59, "electron_affinity": 2.44}, "gap": 6.15}}, "change_in_the_crystal's_ionisation_energy_from_the_bare_film_as_the_faces'_mean": {"r²SCAN+rVV10": -0.22, "one-shot HSE06": -0.23, "HSE06": -0.2, "methods_agree_on_the_sign": "yes"}, "a_triplet's_energy_over_this_state_in_r²SCAN+rVV10": "about 3.9. "}, "r²SCAN+rVV10_structure": {"about": "Coordinations are Hoppe's effective ones, with their weighted bond lengths. An anion's charge is Bader's, with its hydrogens'. A face's anions are those down to 1.2 Å under its outer layer of cations.", "space_group_within_0.05_A": "Pc", "its_cut_leaves_two_like_faces": true, "the_crystal": {"coordination": 6.8, "bond_A": 2.131, "bader_charge_e": 2.66, "anions": ["4 O on 3 cations at 2.10 Å, -1.32 e", "4 O on 4 cations at 2.17 Å, -1.34 e"]}, "layers_of_cations_from_the_top": {"coordination": [5.9, 6.4, 6.6, 6.6, 6.4, 5.9], "bond_A": [2.096, 2.117, 2.123, 2.123, 2.117, 2.096], "bader_charge_e": [2.61, 2.66, 2.66, 2.66, 2.66, 2.61]}, "spacings_between_them_A": [2.622, 2.63, 2.622, 2.63, 2.622], "their_changes_from_the_crystal's_percent": [0.4, 0.7, 0.4, 0.7, 0.4], "each_face's_anions_and_any_foreign_ones_inside": {"top": ["1 O on 2 cations at 2.00 Å, -1.24 e", "1 O on 3 cations at 2.08 Å, -1.29 e", "1 O on 4 cations at 2.21 Å, -1.33 e", "2 O of a peroxide on 2 cations at 2.19 Å, -0.69 e"], "bottom": ["1 O on 2 cations at 2.00 Å, -1.24 e", "1 O on 3 cations at 2.08 Å, -1.29 e", "1 O on 4 cations at 2.21 Å, -1.33 e", "2 O of a peroxide on 2 cations at 2.19 Å, -0.69 e"]}, "cell_A": [[5.015, 0.0, 0.0], [0.0, 5.038, 0.0], [0.0, 0.0, 29.4]], "fractional_positions": {"O": "0.5996 0.0823 0.7616; 0.3864 0.8715 0.7595; 0.9934 0.5071 0.7508; 0.9686 0.0544 0.6943; 0.4680 0.4867 0.6871; 0.4833 0.9895 0.6720; 0.9393 0.5806 0.6597; 0.0630 0.0952 0.6081; 0.5295 0.4992 0.5950; 0.5343 0.9999 0.5843; 0.0609 0.5992 0.5696; 0.9329 0.1018 0.5199; 0.4621 0.5009 0.5045; 0.4621 0.0010 0.4954; 0.9328 0.6018 0.4801; 0.0609 0.0991 0.4304; 0.5342 0.4998 0.4157; 0.5294 0.9992 0.4050; 0.0629 0.5951 0.3919; 0.9391 0.0805 0.3403; 0.4832 0.4894 0.3280; 0.4678 0.9866 0.3129; 0.9685 0.5543 0.3057; 0.9931 0.0069 0.2492; 0.3862 0.3714 0.2405; 0.5994 0.5822 0.2384", "Hf": "0.2545 0.2393 0.7274; 0.7396 0.7517 0.7190; 0.7346 0.2444 0.6387; 0.2583 0.7509 0.6294; 0.2647 0.2489 0.5500; 0.7326 0.7496 0.5392; 0.7326 0.2496 0.4608; 0.2646 0.7489 0.4500; 0.2582 0.2508 0.3706; 0.7345 0.7443 0.3613; 0.7394 0.2516 0.2810; 0.2543 0.7392 0.2726"}}, "notes_on_the_results": {"doubts": ["The bare film that its change counts from is only metastable, 0.06 J/m² over one that has left the phase, in r²SCAN+rVV10."]}, "run_times": ["a crystal's r²SCAN+rVV10 relaxation in VASP, with steps from PET-MAD (12 atoms): 430 s on 8 vCPUs (AMD EPYC).", "a search of the faces with the learned potential PET-MAD, 5 runs (36 to 38 atoms): 100 to 260 s each on 16 vCPUs (AMD EPYC, Intel Xeon).", "a film's r²SCAN+rVV10 relaxation in VASP, with steps from PET-MAD, 5 runs (36 to 38 atoms): 461 to 788 s each on 16 vCPUs (AMD EPYC, Intel Xeon).", "relaxations with the learned potential PET-MAD, 4 runs (36 to 38 atoms): 24 to 57 s each on 8 vCPUs (AMD EPYC, Intel Xeon).", "a film's single points in VASP, in r²SCAN+rVV10, r²SCAN, PBEsol and the LDA, with Bader's charges by critic2, 2 runs (36 to 38 atoms): 396 to 646 s each on 16 vCPUs (AMD EPYC).", "a film's r²SCAN+rVV10 single point in VASP, as a triplet (38 atoms): 1,410 s on 16 vCPUs (AMD EPYC).", "a film's one-shot HSE06 single point in VASP, after one in r²SCAN+rVV10, 2 runs (36 to 38 atoms): 356 to 398 s each on 16 vCPUs (AMD EPYC).", "a film's HSE06 single point in VASP, after one in r²SCAN+rVV10, 2 runs (36 to 38 atoms): 1,481 to 1,683 s each on 32 vCPUs (AMD EPYC).", "a crystal's single points in VASP, in r²SCAN+rVV10, r²SCAN, PBEsol and the LDA, with Bader's charges by critic2, 2 runs (12 atoms): 174 to 257 s each on 8 vCPUs (AMD EPYC).", "a crystal's one-shot HSE06 single point in VASP, after one in r²SCAN+rVV10, 3 runs (12 atoms): 95 to 135 s each on 8 vCPUs (AMD EPYC).", "a crystal's HSE06 single point in VASP, after one in r²SCAN+rVV10 (12 atoms): 544 s on 16 vCPUs (AMD EPYC).", "a crystal's HSE06 single point in VASP, after one in r²SCAN+rVV10, 2 runs (12 atoms): 583 to 599 s each on 32 vCPUs (AMD EPYC).", "a crystal's r²SCAN+rVV10 relaxation in VASP, with steps from PET-MAD (12 atoms): 473 s on 16 vCPUs (AMD EPYC).", "a crystal's single points in VASP, in r²SCAN+rVV10, r²SCAN, PBEsol and the LDA, with Bader's charges by critic2 (12 atoms): 176 s on 16 vCPUs (AMD EPYC).", "a molecule's r²SCAN+rVV10 relaxation in VASP, with steps from PET-MAD, and its single points in the other functionals (2 atoms): 832 s on 16 vCPUs (AMD EPYC)."]}